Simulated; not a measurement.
{"formula": "Y6BSe3S2", "space_group": "C2/m", "property": "surface energy and work function", "of": {"face": "(0 1 0)", "termination": "SeS, with 2 Y at 0.16 Å beneath it as cut"}, "method": {"name": "r²SCAN on a slab", "program": "dft", "known_error": "In our r²SCAN tests, work functions were 0.2 eV too low on average and up to 0.7 (37 faces of 16 crystals), and five elements' mean surface energies within 21% of measurement; compounds' are untested."}, "notes": ["The surface stress is rough: in our test on one face of a metal, it went from 0.8 to 1.9 N/m with the mesh and the thickness.", "The cut breaks 8.8 Y–S (2.79 Å) and 8.8 Y–Se (3.01 Å) bonds per nm², for the two new faces together.", "The slab is bare and stoichiometric. A learned potential (PET-OMat) chose its cut and starting positions, from which r²SCAN relaxed it. A reconstruction may have been missed, and no other thickness was tried."], "values": {"surface_energy_J_per_m2": 0.97, "work_function_eV": 2.49, "tensile_surface_stress_averaged_over_directions_N_per_m": 0.9, "outer_atoms_move_out_from_slab_middle_A": {"S": 0.01, "Se": 0.08}}, "structure": {"cell": {"a": 6.865, "b": 11.875, "c": 6.984, "beta": 109.06}, "sites": [["Y", "4i", 0.2359, 0, 0.7756], ["Y", "8j", 0.2296, 0.1559, 0.2219], ["B", "2a", 0, 0, 0], ["Se", "2d", 0, 0.5, 0.5], ["Se", "4h", 0, 0.1722, 0.5], ["S", "4g", 0, 0.3341, 0]], "relaxed_in": "r²SCAN", "starting_structure": "a guess, made by putting other elements into another crystal's structure, and relaxing or resizing it with learned potentials", "slab": {"atoms": 24, "thickness_A": 11.9, "surface_cell": {"a": 6.86, "b": 6.98, "gamma": 109.1}}}, "ground_state": {"method": "r²SCAN", "program": "dft", "energy_above_hull_meV_per_atom": 0, "magnetic_order": "none"}, "run_times": {"this_property": ["The learned potential PET-OMat, first guess at the structure, which DFT may not use (12 atoms): 8 s on 4 vCPUs (Intel Xeon).", "The learned potential PET-OMat, screening and relaxations of candidate slabs, 3 runs (at most 112 atoms): from 25 s (1 face) to 4.1 min (17 faces) on 16 vCPUs, summing to 5.2 min.", "r²SCAN relaxation in a fixed cell, 3 runs (cell with vacuum): from 36 s (24 atoms, 36 k-points, 5 steps) to 67 s (48 atoms, 20 k-points, 6 steps) on 16 vCPUs, summing to 2.6 min.", "r²SCAN single point, 6 runs: from 19 s (24 atoms, 64 k-points, cell with vacuum) to 69 s (48 atoms, 35 k-points, cell with vacuum) on 16 vCPUs, summing to 4.5 min.", "Together these used 3.3 vCPU-hours.", "These runs were for 3 cuts of its faces together."]}}